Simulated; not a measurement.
{"material": "amorphous SiO₂/largely crystalline HfO₂ with an oxide layer of 75% Ge and 25% Dy", "family": "dipole layers between amorphous silica and largely crystalline hafnia", "design": {"dopant": "Dy", "codopant": "Ge", "share": 75}, "added_cations_1e14_per_cm2": {"Dy": 1.81, "Ge": 5.44}, "method": "Learned potentials made this structure. NEP89 quenched the two films, and PET-MAD relaxed them, and then, with every mass set to 25 u, melted the middle of the stack at 5000 K, held it at 3200 K for 4.5 ps, cooled it to 1400 K in 9 ps and then to 100 K, and relaxed it. r²SCAN in our DFT code at 500 eV (PAW, Γ point, dipole correction) then relaxed it for up to 12 steps, towards 0.12 eV/Å. Atoms tagged 0 stayed where the potentials put them, and those tagged 2 moved as one body. The undoped stacks' and crystalline oxides' values were calculated beforehand in our DFT code, with the same PAW files. A threshold shift is the vacuum step of a blank, which is the same stack with a layer of HfO₂, less this stack's. The learned potential is poor for open 4f shells, so it melted Y in place of Dy, and only the DFT relaxation tells the two apart. There Dy is trivalent, with its 4f electrons held in the core, so their levels are left out of the gap.", "check_against_measurements": "This method missed its check: for six elements, differences between mean shifts were 0.32 V off, where 0.25 was allowed and predicting no change gives 0.44. That supports a large change's direction, and not its size. The other quantities are unchecked. Measured with Dy alone, in other stacks: about −0.25 V from a 1 nm cap, of which an unknown share reached the interface (Van Elshocht et al., Journal of Vacuum Science and Technology B 27, 209, 2009). No measured shift was compared for Ge.", "limits": "There is no silicon channel, gate metal or fixed charge, and the layer was put at the interface by hand. The potentials have no explicit long-range electrostatics. PET-MAD's energies favour large dipoles more than r²SCAN's do, so it probably exaggerates differences between layers. The slab's free faces can set its gap. The melt's height is fixed by an assumed volume for each oxide, which the added thickness mostly repeats.", "note": "This is one small glass. Its step scatters from glass to glass by 0.6 to 1.2 V, depending on the layer, so only the mean of many is a prediction. A state's shares are as our DFT code divides it among the atoms, and another division would give other shares.", "caution": "Some of these results are doubtful; see the notes after them.", "zero_of_the_shifts": "The blank only adds HfO₂ to HfO₂, which should shift nothing, yet its vacuum step lies 0.26 ± 0.05 V from that of the stack with no layer, for an unknown cause. So the zero of these shifts is unsure by about that much, and those from the blank were mostly more negative than the measured ones. This layer's mean shift is negative from the blank and positive from the stack with no layer, so the calculation doesn't show which way it moves a threshold.", "threshold_shift_of_all_cells_V": {"mean": -0.14, "standard_error": 0.072, "cells": 127, "mean_from_the_stack_with_no_layer": 0.128}, "r2SCAN": {"vacuum_step_hafnia_less_silica_eV": -1.743, "slab_gap_eV": 4.004, "highest_filled_state_shares": {"O": 0.96, "Si": 0.03, "Hf": 0.01, "Dy": 0.01, "Ge": 0.0}, "lowest_empty_state_shares": {"O": 0.46, "Si": 0.0, "Hf": 0.5, "Dy": 0.01, "Ge": 0.03}, "threshold_shift_V": 0.32, "largest_force_left_eV_per_angstrom": 0.07, "dopants": {"Dy": {"effective_coordination_number": 3.82, "oxygen_bond_angstrom": 2.176, "share_of_its_oxygens_on_Si": 0.44, "share_of_its_oxygens_on_Hf": 0.33}, "Ge": {"effective_coordination_number": 4.24, "oxygen_bond_angstrom": 1.781, "share_of_its_oxygens_on_Si": 0.09, "share_of_its_oxygens_on_Hf": 0.78}}, "Si_O_Si_bridges": 43, "oxygens_on_one_Si": 9, "O_O_bonds": 0}, "structure_from_the_learned_potentials": {"cell_angstrom": [10.5, 10.5, 29.0], "elements": "O O Si O O O O O O Si Si O Si Si Si O O O Si O O O Si O O O Si Si O O Si O O O Si O Si O O Si O O O O O Si O Si O Si Si O O Si Si Si O O O O O Si O O O O Si Si O O O O Hf Hf O Hf O O Hf O Hf O O Hf Hf O Hf O Hf O O O O O O Hf O O O O O Hf O Hf O O Hf Hf O O Hf O O O O O O O O O Hf O O O O Hf O O Hf Hf Hf O O Hf O Hf Hf O O O O O Hf O O O O O Dy O O O O Ge O O Ge O Ge Dy O Ge O Ge Ge O O", "tags": "10000100011111010100010000011110100100011101110110011100100100010010101011121212111122212122221111112211112121212221212212112212111122222222112211111111111111111111111", "positions_angstrom": [[5.24, 4.231, 10.025], [2.27, 1.735, 8.273], [4.449, 5.534, 6.075], [8.019, 7.15, 5.083], [8.524, 3.012, 6.307], [10.151, 5.35, 10.249], [5.318, 6.712, 5.334], [0.569, 9.319, 8.523], [6.514, 10.289, 7.573], [2.715, 0.754, 9.508], [2.297, 7.84, 11.783], [5.71, 8.53, 9.506], [0.795, 1.531, 11.646], [3.692, 2.209, 11.972], [6.81, 8.898, 8.39], [10.363, 0.945, 12.793], [5.598, 1.404, 5.71], [8.321, 9.049, 9.019], [6.651, 0.181, 5.975], [6.735, 7.722, 7.281], [9.37, 0.597, 7.726], [4.366, 0.532, 15.423], [8.494, 4.187, 7.42], [1.124, 5.967, 8.198], [9.398, 8.479, 6.774], [2.342, 7.92, 7.052], [1.857, 1.486, 6.685], [9.636, 3.811, 10.059], [3.841, 1.523, 10.49], [2.179, 4.927, 10.396], [7.832, 3.908, 12.269], [7.057, 4.287, 8.12], [2.831, 6.421, 12.466], [2.818, 5.676, 5.981], [5.484, 4.293, 8.465], [9.656, 6.851, 15.063], [4.62, 2.615, 6.208], [8.17, 0.663, 5.538], [8.886, 5.684, 7.004], [5.176, 8.157, 10.981], [1.439, 8.602, 12.868], [5.204, 6.529, 11.215], [1.88, 10.378, 6.453], [3.638, 8.6, 11.235], [0.083, 2.715, 10.775], [1.065, 5.966, 9.793], [4.791, 5.529, 7.671], [2.35, 4.95, 12.011], [6.214, 8.936, 11.941], [1.972, 9.331, 7.687], [1.638, 6.504, 6.732], [8.142, 3.753, 10.671], [1.462, 0.516, 10.532], [5.206, 4.951, 11.438], [9.27, 1.555, 6.403], [6.573, 7.714, 5.661], [1.386, 7.394, 10.483], [0.367, 1.914, 6.126], [4.869, 4.063, 5.476], [7.921, 2.491, 12.958], [4.868, 2.918, 7.809], [9.285, 6.987, 6.121], [3.149, 9.836, 8.679], [6.309, 4.482, 12.455], [9.59, 3.572, 8.448], [6.321, 9.27, 5.188], [5.435, 1.302, 14.512], [9.541, 9.507, 8.03], [4.767, 1.75, 13.059], [3.066, 2.214, 5.888], [3.817, 4.032, 12.066], [0.346, 6.641, 5.73], [4.713, 4.059, 19.807], [8.362, 4.092, 19.782], [10.082, 0.313, 20.341], [3.086, 0.71, 22.38], [6.694, 0.222, 14.157], [8.335, 9.801, 21.901], [6.445, 7.0, 18.073], [6.584, 7.396, 23.914], [10.219, 5.113, 14.199], [5.418, 5.261, 18.365], [7.788, 3.438, 17.779], [3.134, 1.561, 18.455], [10.085, 5.957, 22.391], [3.081, 4.583, 23.865], [8.339, 3.293, 23.488], [1.236, 0.205, 18.13], [4.837, 8.544, 23.485], [8.714, 0.067, 17.994], [1.337, 7.073, 22.099], [4.834, 1.828, 22.094], [4.836, 7.076, 22.096], [3.083, 9.834, 23.848], [4.045, 4.407, 15.985], [8.225, 9.915, 19.794], [1.242, 7.686, 18.591], [2.315, 5.42, 18.118], [6.257, 8.212, 16.446], [7.921, 5.999, 19.254], [10.084, 7.396, 23.914], [3.086, 5.956, 22.391], [3.056, 0.453, 20.194], [1.167, 4.146, 19.668], [6.477, 0.378, 20.267], [10.31, 5.653, 20.267], [6.585, 5.96, 22.388], [4.799, 9.525, 19.757], [10.089, 2.143, 23.908], [3.268, 5.762, 20.266], [8.336, 8.547, 23.486], [8.516, 7.573, 17.285], [8.34, 4.552, 21.908], [1.34, 1.827, 22.089], [1.331, 9.799, 21.901], [6.558, 3.532, 20.258], [6.588, 9.839, 23.857], [6.976, 5.729, 16.204], [4.841, 9.8, 21.902], [10.09, 4.585, 23.866], [1.108, 9.477, 19.848], [3.086, 2.14, 23.914], [1.095, 4.531, 12.852], [4.374, 7.708, 18.178], [4.831, 4.549, 21.909], [4.835, 3.292, 23.49], [4.777, 2.751, 18.139], [6.586, 4.586, 23.859], [4.342, 9.135, 16.215], [5.842, 3.94, 16.7], [9.81, 6.8, 18.642], [9.712, 8.421, 19.794], [8.334, 7.076, 22.097], [10.087, 0.708, 22.381], [6.585, 2.146, 23.91], [1.336, 8.543, 23.486], [6.585, 0.71, 22.383], [3.088, 7.393, 23.917], [10.085, 9.837, 23.856], [8.337, 1.827, 22.095], [6.61, 8.476, 19.468], [2.901, 3.05, 19.939], [1.338, 3.292, 23.487], [1.336, 4.548, 21.906], [1.936, 2.952, 17.499], [7.669, 8.087, 14.112], [9.098, 3.79, 15.19], [10.137, 4.782, 17.869], [8.928, 1.341, 14.314], [1.27, 4.999, 15.516], [2.157, 2.126, 12.398], [8.804, 5.047, 12.843], [3.01, 8.448, 20.126], [10.216, 0.387, 17.206], [4.325, 10.4, 18.014], [10.009, 1.989, 16.511], [6.257, 9.024, 13.676], [2.538, 8.508, 16.056], [9.313, 3.56, 16.907], [0.831, 8.466, 14.873], [10.149, 10.106, 15.637], [2.436, 4.435, 16.627], [10.097, 3.025, 19.82], [2.903, 7.001, 18.971], [7.87, 7.226, 15.634], [4.732, 8.582, 14.293], [6.15, 2.511, 15.321]]}, "structure_after_r2SCAN": {"cell_angstrom": [10.5, 10.5, 29.0], "elements": "O O Si O O O O O O Si Si O Si Si Si O O O Si O O O Si O O O Si Si O O Si O O O Si O Si O O Si O O O O O Si O Si O Si Si O O Si Si Si O O O O O Si O O O O Si Si O O O O Hf Hf O Hf O O Hf O Hf O O Hf Hf O Hf O Hf O O O O O O Hf O O O O O Hf O Hf O O Hf Hf O O Hf O O O O O O O O O Hf O O O O Hf O O Hf Hf Hf O O Hf O Hf Hf O O O O O Hf O O O O O Dy O O O O Ge O O Ge O Ge Dy O Ge O Ge Ge O O", "tags": "10000100011111010100010000011110100100011101110110011100100100010010101011121212111122212122221111112211112121212221212212112212111122222222112211111111111111111111111", "positions_angstrom": [[5.272, 4.203, 10.025], [2.27, 1.735, 8.273], [4.449, 5.534, 6.075], [8.019, 7.15, 5.083], [8.524, 3.012, 6.307], [10.224, 5.31, 10.272], [5.318, 6.712, 5.334], [0.569, 9.319, 8.523], [6.514, 10.289, 7.573], [2.742, 0.75, 9.499], [2.389, 7.776, 11.799], [5.722, 8.512, 9.506], [0.861, 1.504, 11.643], [3.762, 2.145, 11.978], [6.81, 8.898, 8.39], [10.433, 0.922, 12.791], [5.598, 1.404, 5.71], [8.32, 9.05, 9.016], [6.651, 0.181, 5.975], [6.735, 7.722, 7.281], [9.37, 0.597, 7.726], [4.51, 0.385, 15.397], [8.494, 4.187, 7.42], [1.124, 5.967, 8.198], [9.398, 8.479, 6.774], [2.342, 7.92, 7.052], [1.857, 1.486, 6.685], [9.692, 3.778, 10.062], [3.887, 1.493, 10.479], [2.261, 4.883, 10.364], [7.894, 3.837, 12.299], [7.057, 4.287, 8.12], [2.908, 6.343, 12.461], [2.818, 5.676, 5.981], [5.484, 4.293, 8.465], [9.79, 6.693, 15.09], [4.62, 2.615, 6.208], [8.17, 0.663, 5.538], [8.886, 5.684, 7.004], [5.256, 8.097, 10.989], [1.533, 8.521, 12.898], [5.288, 6.473, 11.225], [1.88, 10.378, 6.453], [3.731, 8.551, 11.285], [0.165, 2.686, 10.753], [1.13, 5.928, 9.794], [4.791, 5.529, 7.671], [2.424, 4.882, 11.982], [6.35, 8.828, 11.925], [1.972, 9.331, 7.687], [1.638, 6.504, 6.732], [8.214, 3.709, 10.702], [1.509, 0.483, 10.532], [5.271, 4.896, 11.449], [9.27, 1.555, 6.403], [6.573, 7.714, 5.661], [1.485, 7.346, 10.49], [0.367, 1.914, 6.126], [4.869, 4.063, 5.476], [7.981, 2.418, 12.98], [4.868, 2.918, 7.809], [9.285, 6.987, 6.121], [3.149, 9.836, 8.679], [6.364, 4.404, 12.464], [9.59, 3.572, 8.448], [6.321, 9.27, 5.188], [5.558, 1.178, 14.478], [9.541, 9.507, 8.03], [4.846, 1.669, 13.055], [3.066, 2.214, 5.888], [3.882, 3.962, 12.063], [0.346, 6.641, 5.73], [4.846, 3.86, 19.784], [8.496, 3.9, 19.781], [10.216, 0.116, 20.329], [3.219, 0.494, 22.37], [6.817, 0.114, 14.098], [8.468, 9.586, 21.892], [6.588, 6.819, 18.079], [6.717, 7.18, 23.905], [10.326, 4.972, 14.206], [5.567, 5.078, 18.373], [7.943, 3.277, 17.763], [3.274, 1.374, 18.42], [10.218, 5.741, 22.382], [3.214, 4.367, 23.855], [8.472, 3.077, 23.478], [1.374, 0.008, 18.126], [4.97, 8.328, 23.476], [8.866, -0.168, 17.98], [1.47, 6.858, 22.089], [4.967, 1.612, 22.085], [4.969, 6.86, 22.087], [3.216, 9.618, 23.838], [4.208, 4.254, 15.961], [8.36, 9.714, 19.784], [1.376, 7.469, 18.588], [2.493, 5.219, 18.093], [6.416, 8.052, 16.449], [8.06, 5.804, 19.251], [10.217, 7.18, 23.904], [3.219, 5.741, 22.382], [3.228, 0.264, 20.179], [1.316, 3.969, 19.655], [6.615, 0.179, 20.257], [10.426, 5.442, 20.261], [6.718, 5.744, 22.379], [4.925, 9.338, 19.747], [10.222, 1.927, 23.898], [3.389, 5.562, 20.258], [8.469, 8.331, 23.476], [8.658, 7.404, 17.298], [8.474, 4.336, 21.899], [1.473, 1.611, 22.08], [1.464, 9.583, 21.891], [6.691, 3.34, 20.244], [6.721, 9.623, 23.848], [7.12, 5.566, 16.183], [4.974, 9.584, 21.892], [10.223, 4.37, 23.856], [1.238, 9.272, 19.837], [3.218, 1.924, 23.905], [1.158, 4.453, 12.801], [4.532, 7.518, 18.186], [4.964, 4.334, 21.899], [4.968, 3.077, 23.48], [4.919, 2.573, 18.118], [6.719, 4.37, 23.85], [4.508, 8.983, 16.196], [5.986, 3.78, 16.692], [9.941, 6.614, 18.64], [9.857, 8.227, 19.8], [8.467, 6.86, 22.087], [10.22, 0.492, 22.372], [6.718, 1.93, 23.901], [1.469, 8.327, 23.476], [6.718, 0.494, 22.373], [3.221, 7.178, 23.908], [10.218, 9.621, 23.847], [8.47, 1.611, 22.085], [6.749, 8.279, 19.479], [3.025, 2.849, 19.907], [1.471, 3.076, 23.478], [1.469, 4.332, 21.896], [2.12, 2.751, 17.406], [7.841, 7.996, 14.138], [9.278, 3.585, 15.183], [10.312, 4.634, 17.823], [9.019, 1.249, 14.316], [1.435, 4.859, 15.47], [2.232, 2.061, 12.414], [8.856, 4.964, 12.912], [3.142, 8.248, 20.118], [10.358, 0.191, 17.193], [4.484, 10.224, 17.997], [10.14, 1.803, 16.549], [6.422, 8.898, 13.655], [2.71, 8.353, 16.078], [9.478, 3.383, 16.914], [0.983, 8.288, 14.907], [10.314, 9.936, 15.618], [2.587, 4.262, 16.581], [10.246, 2.84, 19.748], [3.046, 6.807, 18.954], [7.999, 7.092, 15.643], [4.908, 8.424, 14.281], [6.296, 2.361, 15.307]]}, "notes_on_the_results": {"known_limit": "Where our DFT code holds a lanthanide's 4f shell in the core, it uses pslibrary's PAW files with an added f projector. That projector was set by agreement with VASP, so a repeat in VASP isn't wholly independent. "}, "run_times": ["melt and quench of 2 cells with the learned potential PET-MAD, 64 runs (167 atoms): 2,056 to 4,812 s each on 4 vCPUs (AMD EPYC, Intel Xeon).", "r²SCAN relaxation in our DFT code, 127 runs (167 atoms): 103 to 2,742 s each on 16 vCPUs (AMD EPYC, Intel Xeon).", "HSE06 single point in our DFT code, 4 runs (167 atoms): 572 to 2,752 s each on 16 vCPUs (AMD EPYC, Intel Xeon)."]}